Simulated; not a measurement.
{"formula": "LaMg3P3", "space_group": "P6_3/mmc", "property": "band gap under pressure", "method": {"name": "r²SCAN, from cells of slightly less and more volume with the shape and atoms relaxed, at 0 K", "program": "dft", "known_error": "In our tests of r²SCAN on nine mostly stiff crystals without moments, the gap's dE/d ln V was on average 1.0 eV from the measured one and its dE/dP 7 meV per GPa, though a soft crystal's error per GPa can be many times that."}, "notes": ["The remaining notes are on the crystal's structure and ground state.", "The gap in r²SCAN is typically 20 to 30% too narrow, by our tests."], "structure": {"cell": {"a": 4.254, "c": 21.065}, "sites": [["La", "2a", 0, 0, 0], ["Mg", "2c", "1/3", "2/3", 0.25], ["Mg", "4f", "1/3", "2/3", 0.6322], ["P", "2d", "1/3", "2/3", 0.75], ["P", "4f", "1/3", "2/3", 0.0834]], "relaxed_in": "r²SCAN", "starting_structure": "a calculated one, made by putting other elements into a structure from the Materials Project or the Crystallography Open Database and relaxing it with the learned potential PET-OMat"}, "values": {"gap_slope_with_pressure_meV_per_GPa": -31.9, "gap_slope_with_log_volume_eV": 2.05, "least_direct_gap_slope_with_log_volume_eV": 1.92, "hydrostatic_bulk_modulus_GPa": 64.2}, "ground_state": {"method": "r²SCAN", "program": "dft", "energy_above_hull_meV_per_atom": 19, "band_gap_eV": 1.15, "magnetic_order": "none"}, "notes_on_the_results": {"notes": ["With 2% less and more volume (steps of 0.02 in ln V), and the shape and atoms relaxed, the pressure changes by +1.34 and −1.23 GPa, which is a bulk modulus of 64.2 GPa. Each 1% of volume changes a by 0.30% and c by 0.40%.", "The r²SCAN gap changes by −42 meV when squeezed and by +40 meV when stretched, so dE/d ln V is 2.05 eV and dE/dP is −31.9 meV per GPa.", "The least direct gap changes by −40 meV when squeezed and by +37 meV when stretched, so its dE/d ln V is 1.92 eV and its dE/dP is −29.9 meV per GPa."]}, "run_times": {"this_property": ["r²SCAN relaxation in a fixed cell, 5 runs (14 atoms, 162 k-points): from 8 s (1 step) to 13 s (3 steps) on 16 vCPUs (AMD EPYC), summing to 49 s.", "r²SCAN single point with band energies, 3 runs (14 atoms, bands at 27 k-points): from 13 s to 14 s (both of those: 54 k-points) on 4 vCPUs (AMD EPYC), summing to 41 s.", "Together these used 16 vCPU-minutes."]}}